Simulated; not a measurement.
{"formula": "Mg8PdIn2", "space_group": "Immm", "property": "electric field gradients and quadrupole couplings", "method": {"name": "r²SCAN", "program": "our DFT code", "known_error": "In our tests on 74 crystals, 83 quadrupole couplings of various elements lay typically 10% from the measured ones, and within 25% four times in five, though small ones can be far off."}, "notes": ["The gradients are for atoms at rest. Vzz is the tensor's principal value of largest size. A coupling is the size of eQVzz/h, for the isotope's tabulated quadrupole moment Q (Stone, IAEA, INDC(NDS)-0833, 2021). A site's number counts its element's sites in the structure's order.", "Spin–orbit coupling is left out, which can move the gradients at and beside In. In our tests it moved some heavy elements' by next to nothing, and Bi's in Bi₂Se₃ by over half.", "The gradient at Pd is what is left of large parts that cancel. In our repeats of gradients over 0.3 × 10²¹ V/m² that passed our other checks, our DFT code's and VASP's sizes differed by over a quarter at 3 of 36 sites of Pd and 12 of 55 of Pt."], "caution": "Some of these results are doubtful; see the notes after them.", "structure": {"cell": {"a": 4.847, "b": 6.744, "c": 14.391}, "sites": [["Mg", "4g", 0, 0.2367, 0], ["Mg", "4i", 0, 0, 0.1797], ["Mg", "8l", 0, 0.2399, 0.3649], ["Pd", "2b", 0, 0.5, 0.5], ["In", "4j", 0.5, 0, 0.3198]], "relaxed_in": "r²SCAN", "starting_structure": "a calculated one from the Alexandria database"}, "values": {"sites": {"Mg1": {"Vzz_1e21_V_per_m2": -0.93, "asymmetry": 0.33, "isotope": "25Mg", "quadrupole_coupling_size_MHz": 4.48, "highest_NQR_line_MHz": 1.32}, "Mg2": {"Vzz_1e21_V_per_m2": 0.4, "asymmetry": 0.52, "isotope": "25Mg", "quadrupole_coupling_size_MHz": 1.91, "highest_NQR_line_MHz": 0.548}, "Mg3": {"Vzz_1e21_V_per_m2": 1.31, "asymmetry": 0.92, "isotope": "25Mg", "quadrupole_coupling_size_MHz": 6.32, "highest_NQR_line_MHz": 1.69}, "Pd": {"Vzz_1e21_V_per_m2": 3.49, "asymmetry": 0.64, "isotope": "105Pd", "quadrupole_coupling_size_MHz": 55.8, "highest_NQR_line_MHz": 15.7}, "In": {"Vzz_1e21_V_per_m2": -3.91, "asymmetry": 0.07, "Vzz_axis": "along a", "isotope": "115In", "quadrupole_coupling_size_MHz": 72.9, "highest_NQR_line_MHz": 12.2}}}, "ground_state": {"method": "r²SCAN", "program": "our DFT code", "energy_above_hull_meV_per_atom": 16, "magnetic_order": "none"}, "notes_on_the_results": {"notes": ["By Löwdin's projections, In's p orbital along the axis of Vzz holds 1.32 electrons, and the two across it 1.30 each on average. These counts move charge from anions to cations, so they compare only between sites with like neighbours, and to about 0.03 electron. In our tests an imbalance of under 0.2 electron followed the gradient poorly.", "At Mg1, Mg2, Mg3 and Pd, a coarser mesh of k-points may change the gradient by up to a quarter, or by 0.04 × 10²¹ V/m² where it is small.", "Where the asymmetry is near 1, Vzz's sign and axis say little.", "The remaining notes are on the crystal's structure and ground state.", "Another structure of this formula, one from Alexandria in space group I4/mmm, lies 12 meV per atom below the crystal."]}, "run_times": {"this_property": ["Our DFT code, r²SCAN single point with electric field gradients, 2 runs (11 atoms): 9 s (432 k-points) and 17 s (960 k-points) on 16 vCPUs (Intel Xeon).", "Our DFT code, r²SCAN single point (11 atoms, 432 k-points): 13 s on 16 vCPUs (Intel Xeon).", "Together these used 10 vCPU-minutes."]}}